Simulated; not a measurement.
{"formula": "TmNi2B2C", "space_group": "I4/mmm", "property": "sound speeds, the Debye temperature, and rough estimates of the thermal conductivity", "method": {"name": "Christoffel's equation for sound, starting from the crystal as relaxed in optB86b-vdW", "program": "VASP 6.6.1", "run_in": "optB86b-vdW", "by_quantity": ["Debye temperature, longitudinal speed of sound, transverse speed of sound: optB86b-vdW, from the elastic constants"], "in_general": "The elastic constants, from strained cells in the ground state's own method, give the speeds and the Debye temperature. Cahill's model gives the conductivity of a glass, and Slack's formula a rough one for the crystal, with no scattering calculated and the anharmonicity guessed from Poisson's ratio. In our test on 51 measured crystals, with r²SCAN's elastic constants, Slack's was typically off by a factor of 2.6, either way. The ground state's own program gives the stresses. Our own scripts fit the elastic constants to them, and apply the published formulas.", "caveats": ["Our PAW files hold the 4f electrons of Tm in the core, as those of a trivalent ion, so its 4f moments and levels are left out unless a method treats that shell by name."]}, "structure": {"cell": {"a": 3.477, "c": 10.475}, "sites": [["Tm", "2a", 0, 0, 0], ["Ni", "4d", 0, 0.5, 0.25], ["B", "4e", 0, 0, 0.3579], ["C", "2b", 0, 0, 0.5]], "relaxed_in": "optB86b-vdW", "starting_structure": "a calculated one from the Materials Project"}, "values": {"longitudinal_sound_speed_of_a_polycrystal_in_km/s": 5.96, "shear_sound_speed_of_a_polycrystal_in_km/s": 3.02, "Debye_mean_of_the_sound_speeds_in_km/s": 3.33, "highest_sound_speed_in_any_direction_in_km/s": 6.65, "lowest_sound_speed_in_any_direction_in_km/s": 2.64, "acoustic_impedance_of_a_polycrystal_in_MRayl": 50.0, "Debye_temperature_from_the_elastic_constants_in_K": 453, "least_lattice_thermal_conductivity_at_300_K_by_Cahill's_model_in_W/(m_K)": 1.17, "lattice_thermal_conductivity_at_300_K_by_Slack's_formula_in_W/(m_K)": null}, "notes_on_the_results": {"notes": ["Sound, from the elastic constants by VASP's optB86b-vdW: in a polycrystal 5.96 km/s lengthwise and 3.02 in shear, from a bulk modulus of 197 GPa, a shear modulus of 76.3 GPa and a density of 8.39 g/cm³. Its acoustic impedance is 50.0 MRayl.", "The three waves' speeds in km/s are 5.87, 4.15 and 2.64 along a; 5.94, 2.64 and 2.64 along c. Over all directions they range from 2.64 to 6.65.", "Debye temperature: 453 K, from a mean speed of 3.33 km/s, which is over the single crystal's directions and weights the slowest waves most.", "Cahill's model gives 1.17 W/(m K) at 300 K for the conductivity that its lattice would have as a glass, which is roughly the least that it could have.", "In optB86b-vdW it is a metal, whose electrons carry and scatter heat, so Slack's estimate is left out."]}, "run_times": {"this_calculation": ["The learned potential PET-OMat, finite-difference Hessian to precondition DFT's relaxation, 4 runs (6 atoms): 7 to 8 s each on 4 vCPUs (AMD EPYC), summing to 30 s.", "VASP, optB86b-vdW relaxation in a fixed cell for the elastic constants, 4 runs (6 atoms, 19×19×19 k-mesh, 3 steps): 13 to 71 min each on 16 vCPUs (AMD EPYC), summing to 2.5 h.", "Together these used 40 vCPU-hours."]}}